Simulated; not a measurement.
{"formula": "AgZnInSe3", "space_group": "Cm", "property": "point defect", "of": {"defect": "Zn vacancy"}, "method": {"name": "HSE06 supercell at one k-point, with the atoms held where r²SCAN+rVV10 left them after a search in PBEsol, and corrected for its size", "program": "VASP 6.6.1, with our DFT code for the band gap and the permittivities, and pydefect 0.10.1 for the correction", "known_error": "This sort of defect wasn't checked systematically, but donors' levels deeper than 0.1 eV were 0.3 eV from measured ones on average, and anion vacancies' 0.5 eV."}, "notes": ["The remaining notes are on the crystal's structure and ground state.", "r²SCAN+rVV10 puts Cu's and Ag's filled d levels too high, so such a compound's gap is typically 0.6 to 1.1 eV too narrow, and can close."], "caution": "Some of these results are doubtful; see the notes after them.", "values": {"stable_charges": null, "transition_levels": null}, "structure": {"cell": {"a": 13.861, "b": 4.132, "c": 5.985, "beta": 115.6}, "sites": [["Ag", "2a", 0, 0, 0], ["Zn", "2a", 0.3405, 0, 0.3465], ["In", "2a", 0.6696, 0, 0.6629], ["Se", "2a", 0.1792, 0, 0.9424], ["Se", "2a", 0.496, 0, 0.2661], ["Se", "2a", 0.8344, 0, 0.5642]], "relaxed_in": "r²SCAN+rVV10", "starting_structure": "a calculated one, made by putting other elements into a structure from the Materials Project or the Crystallography Open Database and relaxing it with the learned potential PET-OMat"}, "ground_state": {"method": "r²SCAN+rVV10", "program": "our DFT code", "energy_above_hull_meV_per_atom": 18, "magnetic_order": "none"}, "notes_on_the_results": {"notes": ["Charges from +2 to −2 were calculated, in a supercell of 48 atoms whose images lie 10.2 Å apart. There, at one mean-value k-point, away from Γ, VASP relaxed 26 defect structures with PBEsol, and then, with r²SCAN+rVV10, the best at each charge that the defect held. A relaxation stops, often at its first step in the second functional, once it is predicted to gain under 4 meV more in the first or 8 meV in the second, and that gain is counted. One that runs out of steps may have up to 50 meV left. The size correction (after Kumagai and Oba) uses a static permittivity of 9.7 to 10.5 by axis, from our DFT code's perturbation theory with r²SCAN. That functional gives this crystal a direct gap of only 0.42 eV, so the permittivity is a rough one, from a coarse k-mesh that avoids the points of high symmetry.", "VASP then ran HSE06 on three of the defect's structures and on the perfect cell, with the atoms held. Those are the states that were stable in r²SCAN or might become so, and the hybrid hasn't tested any other charge. The valence-band top is the perfect cell's highest level, moved by r²SCAN's step from its k-point to the true top, and the gap of 1.0 eV is HSE06's by our DFT code.", "Its levels in HSE06 aren't settled, since not every run finished soundly.", "Counting from the valence-band top, the study from r²SCAN+rVV10's energies, in the same gap, has (0/−1) not settled; (−1/−2) at 0.52 eV.", "These further numbers aren't settled. By HSE06's own states, at −1 and −2, (−1/−2) lies 0.41 eV above the valence-band top."]}, "run_times": {"this_property": ["Our DFT code, r²SCAN single point, 2 runs (6 atoms): 14 s (64 k-points) and 22 s (243 k-points) on 4 vCPUs (AMD EPYC).", "Our DFT code, r²SCAN single point with band energies (6 atoms, 144 k-points, bands at 283 k-points): 15 s on 16 vCPUs (AMD EPYC).", "Our DFT code, r²SCAN single point with band energies, 2 runs (6 atoms): 9 s (135 k-points, bands at 4 k-points) and 14 s (144 k-points, bands at 10 k-points) on 4 vCPUs (AMD EPYC).", "Our DFT code, HSE06 single point with band energies (6 atoms, 135 k-points, bands at 1 k-point): 85 s on 16 vCPUs (AMD EPYC).", "Our DFT code, HSE06 single point (6 atoms, 135 k-points): 72 s on 16 vCPUs (AMD EPYC).", "Our DFT code, r²SCAN DFPT permittivity and Born charges with their ground state (6 atoms, 48 k-points): 2.8 min on 4 vCPUs (AMD EPYC).", "Our DFT code, r²SCAN DFPT Γ-point phonons with their ground state (6 atoms, 48 k-points): 4.2 min on 16 vCPUs (AMD EPYC).", "pydefect, finite-size charge corrections, 28 runs: 2 to 4 s each on 4 vCPUs, summing to 65 s.", "Its runs, timed or not, include those on the perfect crystal, and the semilocal search for the defect's structures."]}}